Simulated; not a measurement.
{"formula": "LaV2Ge2", "space_group": "I4/mmm", "property": "altermagnetism and spin splitting", "method": {"name": "r²SCAN", "program": "dft", "known_error": "Its classing of a given order agreed with a second analysis for all 137 antiferromagnets in our tests, so it is as sure as the calculated order and structure."}, "notes": ["In the calculated order, spins are opposed in all of the V–V pairs at 2.88 Å and in none at 4.07 Å. The real crystal's pattern can be another."], "caution": "The crystal's structure or ground state is in some doubt; see the notes after the results.", "values": {"is_altermagnet": false, "largest_spin_moment_within_a_sphere_μB": 1.47}, "structure": {"cell": {"a": 4.073, "c": 11.693}, "sites": [["La", "2a", 0, 0, 0], ["V", "4d", 0, 0.5, 0.25], ["Ge", "4e", 0, 0, 0.3843]], "relaxed_in": "r²SCAN", "starting_structure": "a calculated one from the Alexandria database"}, "ground_state": {"method": "r²SCAN", "program": "dft", "energy_above_hull_meV_per_atom": 51, "magnetic_order": "antiferromagnetic"}, "notes_on_the_results": {"notes": ["It isn't an altermagnet, since an inversion takes one spin's atoms to the other's, which makes the two spins' bands the same at every k-point. None of the orders that were searched is one.", "The remaining notes are on the crystal's structure and ground state.", "Only some starts reach its moments, and DFT often gives such a metal moments that the real one lacks, so this one's may not be real."]}}